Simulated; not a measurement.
{"material": "amorphous Ga₀.₈Tm₀.₂O₁.₅ on GaN", "family": "amorphous insulators on GaN and silicon carbide", "design": {"channel": "GaN", "host": "Ga", "guest": "Tm", "share": 0.2, "nitrogen": 0}, "what": "one cell of amorphous Ga₀.₈Tm₀.₂O₁.₅", "formula": "Ga37Tm9O69", "method": "Quenched from the melt with the learned potential PET-MAD, which also gave the vibrations, and relaxed with its cell in r²SCAN (our DFT code). The gap with vibrations is from one snapshot, so its difference from the gap at rest is noisy. A gap is at Γ. It passes over one filled level for every 20 anions, and up to as many empty ones that are spread over fewer than ten atoms. The optical permittivity is from r²SCAN in VASP.", "check_against_measurements": {"summary": "Barriers for holes were compared with 18 photoemission values from three groups, mostly of simple oxides on GaN. A change of insulator within one group's values was 0.63 eV off, against 1.03 eV for predicting no change, but among the metal oxides alone it was hardly better than predicting no change. Barriers for electrons failed the same check (1.6 eV off, no better than no change), and oxynitrides, the interface's own dipole and the other properties are unchecked.", "properties": {"barrier for holes": {"bar": "missed, with an error in a change of 0.63 eV, where 0.5 was allowed and predicting no change gives 1.03", "least_change_taken_as_resolved": "0.65 eV"}}, "failed": {"barrier for electrons": "an error in a change of 1.63 eV, against a bar of 0.50 and 1.60 for predicting no change"}}, "known_limit": "Against 12 measured cases on GaN and SiC, ten of this method's conduction edges were within about 0.8 eV, as often high as low. MgO's was about 3 eV too low, and that of an oxide of Al and Ti 1.5 eV too high. So a change in the barrier for electrons between insulators was no better than predicting none. Where our DFT code holds a lanthanide's 4f shell in the core, it uses pslibrary's PAW files with an added f projector. That projector was set by agreement with VASP, so a repeat in VASP isn't wholly independent.", "caveats": ["The learned potential treated Tm as Lu. DFT has Tm with its 4f shell in the core, so the edges leave out any 4f levels.", "By our own rule, a cell is partly crystallised if its cations' strongest Bragg peak is over half a perfect crystal's. Glassy ones have 0.15 to 0.4 of it, and some lie between.", "The hybrid's gaps of these glasses can miss those of real films by about 2 eV either way. Silica's is 9.9 eV against a measured 8.9 (Afanas'ev and Stesmans, 2000), and MgO's barriers on GaN are 2.3 eV for holes and 0.1 for electrons, against a measured 1.2 and 2.8 (Supardan and colleagues, 2019)."], "quench_ps": 14.1, "partly_crystallised": false, "density_g_cm3": 5.86, "optical_permittivity_zz": 3.444, "gap_ev": {"r2scan": 2.947, "hse06": 4.073, "dielectric_dependent_pbe0": 5.211, "dielectric_dependent_pbe0_with_vibrations": 4.881}, "cations": {"Ga": {"anions_around": 4.324, "median_bond_angstrom": 1.875}, "Tm": {"anions_around": 6.667, "median_bond_angstrom": 2.252}}, "largest_force_left_ev_angstrom": 0.015, "structure_from_learned_potential": {"lattice_angstrom": [[11.356, 0.0, 0.0], [0.0, 11.356, 0.0], [0.0, 0.0, 11.356]], "sites_fractional": [["Ga", 0.0789, 0.3867, 0.1577], ["O", 0.1188, 0.3772, 0.8108], ["O", 0.2377, 0.5889, 0.7909], ["O", 0.8109, 0.5742, 0.3026], ["O", 0.0143, 0.5713, 0.7217], ["O", 0.595, 0.4035, 0.7536], ["Ga", 0.705, 0.4533, 0.3372], ["Ga", 0.8049, 0.6499, 0.4552], ["O", 0.0381, 0.9072, 0.0306], ["Ga", 0.5783, 0.0678, 0.6884], ["O", 0.1973, 0.8584, 0.8626], ["O", 0.3329, 0.2359, 0.4293], ["Ga", 0.0603, 0.791, 0.914], ["Tm", 0.4418, 0.323, 0.3003], ["Tm", 0.9623, 0.3045, 0.4167], ["O", 0.7067, 0.0932, 0.3346], ["O", 0.7436, 0.4006, 0.9959], ["Tm", 0.9304, 0.6094, 0.1346], ["O", 0.5704, 0.2395, 0.9513], ["O", 0.8108, 0.7038, 0.0247], ["Ga", 0.4648, 0.1605, 0.0747], ["Ga", 0.8668, 0.3235, 0.072], ["O", 0.0702, 0.1399, 0.0573], ["O", 0.2143, 0.8307, 0.399], ["Ga", 0.245, 0.5686, 0.1726], ["Ga", 0.7376, 0.8408, 0.0729], ["O", 0.7153, 0.9003, 0.219], ["O", 0.7024, 0.0785, 0.8038], ["O", 0.4975, 0.9508, 0.8152], ["O", 0.501, 0.9193, 0.3367], ["O", 0.5457, 0.288, 0.4588], ["O", 0.4946, 0.6792, 0.7158], ["O", 0.431, 0.7212, 0.4542], ["O", 0.7126, 0.8163, 0.7858], ["Ga", 0.207, 0.168, 0.4966], ["Ga", 0.0442, 0.6981, 0.6282], ["O", 0.9785, 0.7593, 0.2393], ["O", 0.6275, 0.377, 0.2181], ["O", 0.186, 0.988, 0.2085], ["Ga", 0.8352, 0.1798, 0.6782], ["Ga", 0.9329, 0.0514, 0.0528], ["O", 0.3434, 0.502, 0.2857], ["Ga", 0.2029, 0.9437, 0.7146], ["O", 0.0762, 0.8513, 0.6493], ["O", 0.933, 0.1796, 0.5476], ["O", 0.5687, 0.5185, 0.4056], ["Ga", 0.5606, 0.8353, 0.4599], ["Ga", 0.8052, 0.6972, 0.8591], ["O", 0.0259, 0.4253, 0.5402], ["O", 0.3388, 0.3289, 0.8596], ["Ga", 0.8206, 0.939, 0.81], ["Ga", 0.2894, 0.7684, 0.526], ["Ga", 0.0552, 0.8902, 0.1949], ["Ga", 0.2971, 0.3268, 0.0259], ["O", 0.9139, 0.041, 0.7292], ["Ga", 0.3418, 0.7095, 0.7927], ["O", 0.8438, 0.335, 0.7374], ["O", 0.0561, 0.6441, 0.9789], ["Ga", 0.4763, 0.8991, 0.9668], ["Ga", 0.2125, 0.2431, 0.7857], ["Ga", 0.4901, 0.2986, 0.8153], ["O", 0.5433, 0.5301, 0.9856], ["Ga", 0.1254, 0.5186, 0.8964], ["O", 0.1858, 0.0297, 0.5697], ["O", 0.3685, 0.9405, 0.0757], ["O", 0.4667, 0.1897, 0.6919], ["O", 0.9808, 0.4358, 0.0342], ["O", 0.9448, 0.3085, 0.2181], ["O", 0.0949, 0.1687, 0.3746], ["O", 0.3983, 0.4476, 0.6001], ["O", 0.6693, 0.7258, 0.4973], ["O", 0.186, 0.6393, 0.5427], ["O", 0.5621, 0.9269, 0.5978], ["O", 0.9428, 0.016, 0.2152], ["O", 0.7813, 0.5626, 0.7859], ["O", 0.6974, 0.1422, 0.5953], ["Ga", 0.9032, 0.4712, 0.646], ["O", 0.2228, 0.475, 0.0372], ["Tm", 0.1005, 0.6814, 0.3642], ["Ga", 0.6817, 0.2064, 0.449], ["Tm", 0.3371, 0.8591, 0.2457], ["O", 0.9263, 0.8022, 0.8241], ["O", 0.7728, 0.5217, 0.5566], ["Tm", 0.9948, 0.9986, 0.557], ["Tm", 0.2099, 0.0109, 0.9912], ["O", 0.582, 0.0371, 0.0599], ["O", 0.0893, 0.528, 0.2412], ["O", 0.2317, 0.2732, 0.6257], ["O", 0.2154, 0.7226, 0.1949], ["O", 0.9574, 0.6858, 0.4901], ["O", 0.46, 0.6988, 0.198], ["O", 0.8067, 0.9618, 0.9794], ["O", 0.3966, 0.7453, 0.9394], ["Ga", 0.688, 0.1136, 0.9604], ["Ga", 0.8225, 0.976, 0.3184], ["O", 0.2062, 0.29, 0.1808], ["O", 0.4382, 0.3363, 0.1051], ["Tm", 0.5719, 0.5399, 0.6062], ["O", 0.7791, 0.3286, 0.4098], ["Ga", 0.5609, 0.8247, 0.7276], ["O", 0.8816, 0.9156, 0.4462], ["Ga", 0.4991, 0.6675, 0.042], ["Ga", 0.4579, 0.6088, 0.3331], ["Ga", 0.4155, 0.2903, 0.5632], ["Ga", 0.5886, 0.0211, 0.2431], ["O", 0.4803, 0.1443, 0.2346], ["O", 0.3171, 0.1623, 0.0144], ["O", 0.8259, 0.1762, 0.0234], ["O", 0.596, 0.7989, 0.0148], ["Ga", 0.5887, 0.4009, 0.0637], ["Tm", 0.1947, 0.468, 0.6419], ["O", 0.1972, 0.085, 0.8117], ["Ga", 0.7354, 0.4182, 0.8335], ["Ga", 0.1269, 0.1449, 0.2157], ["O", 0.3208, 0.8294, 0.6717]]}, "structure_after_r2scan": {"lattice_angstrom": [[11.542, 0.057, 0.027], [0.057, 11.331, -0.041], [0.027, -0.041, 11.275]], "sites_fractional": [["Ga", 0.0744, 0.3863, 0.1572], ["O", 0.124, 0.3794, 0.8127], ["O", 0.2436, 0.5891, 0.7896], ["O", 0.812, 0.5717, 0.3022], ["O", 0.0229, 0.5739, 0.7239], ["O", 0.5964, 0.4067, 0.7543], ["Ga", 0.7052, 0.4528, 0.3313], ["Ga", 0.8061, 0.6485, 0.4578], ["O", 0.0351, 0.9101, 0.0294], ["Ga", 0.5784, 0.0658, 0.6905], ["O", 0.1937, 0.8604, 0.8631], ["O", 0.3386, 0.2307, 0.4287], ["Ga", 0.0592, 0.7926, 0.9127], ["Tm", 0.4465, 0.3267, 0.3039], ["Tm", 0.9588, 0.3059, 0.4199], ["O", 0.7024, 0.0923, 0.3385], ["O", 0.741, 0.3988, 0.9975], ["Tm", 0.9298, 0.6106, 0.1342], ["O", 0.5701, 0.2407, 0.952], ["O", 0.8107, 0.705, 0.0257], ["Ga", 0.4624, 0.1608, 0.0755], ["Ga", 0.863, 0.3245, 0.0754], ["O", 0.0664, 0.1403, 0.0583], ["O", 0.2154, 0.8322, 0.3997], ["Ga", 0.2435, 0.5645, 0.1732], ["Ga", 0.7344, 0.8419, 0.0716], ["O", 0.7127, 0.9003, 0.2197], ["O", 0.7009, 0.0753, 0.8058], ["O", 0.5011, 0.9494, 0.8136], ["O", 0.4982, 0.9194, 0.3357], ["O", 0.5473, 0.2934, 0.4654], ["O", 0.4978, 0.6779, 0.7115], ["O", 0.4309, 0.7203, 0.4528], ["O", 0.7157, 0.8108, 0.783], ["Ga", 0.2115, 0.1676, 0.4951], ["Ga", 0.0446, 0.6995, 0.6274], ["O", 0.9827, 0.7603, 0.2375], ["O", 0.6298, 0.3706, 0.2153], ["O", 0.1815, 0.9881, 0.2079], ["Ga", 0.8315, 0.1771, 0.6776], ["Ga", 0.9304, 0.053, 0.0529], ["O", 0.3453, 0.5028, 0.2845], ["Ga", 0.2019, 0.9436, 0.714], ["O", 0.077, 0.8525, 0.6477], ["O", 0.9243, 0.1764, 0.5431], ["O", 0.5672, 0.5165, 0.3967], ["Ga", 0.5592, 0.8338, 0.4573], ["Ga", 0.8104, 0.6959, 0.859], ["O", 0.0227, 0.4225, 0.5492], ["O", 0.342, 0.3292, 0.8601], ["Ga", 0.8191, 0.9371, 0.8092], ["Ga", 0.2898, 0.7666, 0.5249], ["Ga", 0.0497, 0.8952, 0.195], ["Ga", 0.2974, 0.3279, 0.0273], ["O", 0.9099, 0.0381, 0.7265], ["Ga", 0.3471, 0.7078, 0.789], ["O", 0.8415, 0.3306, 0.7389], ["O", 0.0565, 0.6459, 0.9789], ["Ga", 0.4766, 0.9004, 0.9664], ["Ga", 0.2175, 0.2445, 0.7866], ["Ga", 0.4921, 0.302, 0.8155], ["O", 0.5418, 0.5278, 0.9858], ["Ga", 0.1302, 0.5244, 0.8936], ["O", 0.1848, 0.0313, 0.5699], ["O", 0.3669, 0.942, 0.074], ["O", 0.4687, 0.1898, 0.6939], ["O", 0.9741, 0.4371, 0.0385], ["O", 0.9442, 0.3068, 0.2203], ["O", 0.0971, 0.1722, 0.377], ["O", 0.3975, 0.4476, 0.598], ["O", 0.6685, 0.7243, 0.4893], ["O", 0.1858, 0.6395, 0.5411], ["O", 0.5653, 0.9249, 0.5967], ["O", 0.9365, 0.0173, 0.2159], ["O", 0.8035, 0.5527, 0.7967], ["O", 0.6943, 0.1422, 0.5974], ["Ga", 0.9028, 0.4752, 0.6566], ["O", 0.221, 0.4753, 0.0355], ["Tm", 0.1022, 0.6835, 0.363], ["Ga", 0.681, 0.2096, 0.4519], ["Tm", 0.3353, 0.8598, 0.2449], ["O", 0.9267, 0.8018, 0.8232], ["O", 0.7733, 0.5261, 0.5647], ["Tm", 0.9963, 0.9996, 0.5534], ["Tm", 0.2082, 0.012, 0.9915], ["O", 0.5801, 0.0376, 0.0597], ["O", 0.0901, 0.5275, 0.2422], ["O", 0.2359, 0.2735, 0.6252], ["O", 0.2204, 0.7193, 0.1969], ["O", 0.9576, 0.6829, 0.4902], ["O", 0.4622, 0.7024, 0.1951], ["O", 0.8049, 0.9618, 0.9799], ["O", 0.3996, 0.7466, 0.9358], ["Ga", 0.6875, 0.1133, 0.963], ["Ga", 0.8177, 0.9762, 0.3195], ["O", 0.2014, 0.2915, 0.1791], ["O", 0.436, 0.3378, 0.1071], ["Tm", 0.5688, 0.5345, 0.5987], ["O", 0.7766, 0.3306, 0.4103], ["Ga", 0.5659, 0.8219, 0.7265], ["O", 0.8851, 0.914, 0.4426], ["Ga", 0.5004, 0.6686, 0.0384], ["Ga", 0.458, 0.6108, 0.3278], ["Ga", 0.4148, 0.2882, 0.5655], ["Ga", 0.5864, 0.0215, 0.245], ["O", 0.4819, 0.1472, 0.236], ["O", 0.3165, 0.1629, 0.0159], ["O", 0.8225, 0.1763, 0.0271], ["O", 0.596, 0.7993, 0.0121], ["Ga", 0.5865, 0.3966, 0.0618], ["Tm", 0.1928, 0.4684, 0.6412], ["O", 0.1991, 0.0869, 0.8113], ["Ga", 0.7349, 0.4152, 0.8346], ["Ga", 0.1253, 0.1476, 0.2159], ["O", 0.3197, 0.8286, 0.6713]]}, "run_times": ["r²SCAN and HSE06 on the channel's crystal in our DFT code (4 atoms): 11 s on 16 vCPUs (Intel Xeon).", "melt, quench and vibrations of the glass with PET-MAD, 6 runs (115 atoms): 1,318 to 2,578 s each on 4 vCPUs (AMD EPYC, Intel Xeon).", "r²SCAN relaxation of the glass in our DFT code, 6 runs (115 atoms): 216 to 492 s each on 16 vCPUs (Intel Xeon).", "levels of the glass in our DFT code, once with HSE06 and twice with dielectric-dependent PBE0, 6 runs (115 atoms): 475 to 921 s each on 16 vCPUs (Intel Xeon).", "melt and quench of the insulator on the channel with PET-MAD, 10 runs (302 atoms): 955 to 1,987 s each on 16 vCPUs (AMD EPYC, Intel Xeon).", "r²SCAN relaxation of the stack in our DFT code, 10 runs (392 atoms): 526 to 2,134 s each on 16 vCPUs (Intel Xeon)."]}